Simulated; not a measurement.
{"formula": "FrKSnS3", "space_group": "C2/m", "property": "relaxed structure and formation energy", "method": {"name": "r²SCAN+rVV10", "program": "dft", "known_error": "On compounds with a large volume per atom in our tests, it missed measured formation enthalpies by 0.06 eV per atom and volumes by 1.7% on average."}, "notes": ["A learned potential took the relaxation's first steps, and DFT finished it. No distortion of lower symmetry was looked for, except any that an order of spins or orbitals brings, so the crystal may be unstable against one.", "The values with spin–orbit coupling rest on a further run, with no atom moved. All the others leave it out.", "The hull is built from a list of measured and predicted phases of these elements, in the same method. Most of those were relaxed by a learned potential and then loosely by DFT, which in a few left the potential's cell as it was.", "A label such as S1 counts that element's sites, in the structure's order.", "Nearly all the compounds of Fr from which the hull is built are copies of like elements' compounds, so a missing competing phase is likelier than usual.", "Francium has no stable isotope, so this crystal is radioactive.", "The gap in r²SCAN+rVV10 is typically 20 to 30% too narrow, by our tests."], "caution": "Some of these results are doubtful; see the notes after them.", "structure": {"cell": {"a": 14.101, "b": 7.081, "c": 10.151, "beta": 128.35}, "sites": [["Fr", "4i", 0.1912, 0, 0.8208], ["K", "4i", 0.4201, 0, 0.6409], ["Sn", "4i", 0.1322, 0, 0.2003], ["S", "4g", 0, 0.2551, 0], ["S", "4i", 0.1311, 0, 0.4291], ["S", "4i", 0.3209, 0, 0.2592]], "relaxed_in": "r²SCAN+rVV10", "before_relaxation": {"source": "a guess, made by putting other elements into another crystal's structure, with its cell estimated from like compounds, by learned potentials and a fit to DFT's volumes", "space_group": "P-1", "cell": {"a": 7.13, "b": 7.904, "c": 8.642, "alpha": 76.4, "beta": 70.47, "gamma": 64.84}, "sites": [["Fr", "2i", 0.1792, 0.4425, 0.1858], ["K", "2i", 0.4212, 0.7974, 0.3702], ["Sn", "2i", 0.1371, 0.9364, 0.8037], ["S", "2i", 0.1463, 0.1661, 0.5737], ["S", "2i", 0.2399, 0.005, 0.0263], ["S", "2i", 0.3205, 0.6174, 0.7529]]}}, "values": {"formation_energy_eV_per_atom": -1.109, "energy_above_hull_meV_per_atom": 0, "band_gap_eV": 2.67, "gap_is_direct": true, "least_direct_gap_eV": 2.67, "density_g_per_cm3": 3.99, "volume_Å3_per_atom": 33.12, "magnetic_order": "none", "formation_energy_with_spin_orbit_eV_per_atom": -1.108, "band_gap_with_spin_orbit_eV": 2.66, "least_direct_gap_with_spin_orbit_eV": 2.66, "dimensions_of_bonding": 3, "is_polar": false, "nearest_neighbours_Å": {"Sn–S": 2.33, "K–S": 3.13, "Fr–S": 3.51}, "neighbours": {"Fr": "7 S at 3.51 to 3.93 Å [distorted FrS₇ pentagonal bipyramid; 2 more S at 4.46 Å]", "K": "7 S at 3.13 to 3.60 Å", "Sn": "4 S (1 at 2.33, 1 at 2.34 and 2 at 2.48 Å) [SnS₄ tetrahedron, angles 93 to 117°]", "S1": "2 Sn at 2.48 Å (87° apart), 2 K at 3.53 Å and 2 Fr at 3.93 Å", "S2": "1 Sn at 2.33 Å, 3 K (1 at 3.22 and 2 at 3.60 Å) and 2 Fr at 3.51 and 3.58 Å", "S3": "1 Sn at 2.34 Å, 2 K at 3.13 and 3.20 Å and 3 Fr at 3.61 Å"}, "shortest_distances_of_other_pairs_Å": {"Sn–Sn": 3.41, "K–Sn": 3.73}, "lowest_mixture_of_other_formulas": [{"formula": "Fr2SnS3", "space_group": "C2/m", "share_of_atoms": 0.5, "formation_energy_eV_per_atom": -1.114, "structure_is_by_analogy": true}, {"formula": "K2SnS3", "space_group": "P-1", "share_of_atoms": 0.5, "formation_energy_eV_per_atom": -1.102, "structure_is_from": "the Materials Project"}], "energy_above_that_mixture_meV_per_atom": 0}, "notes_on_the_results": {"notes": ["The crystal's relaxation began in space group P-1 with 12 atoms in the primitive cell, and ended within 0.03 Å of the higher symmetry of space group C2/m.", "Through its 4 S, Sn shares an edge with 1 Sn. That count leaves out Fr and K.", "The formation energy is relative to bcc Fr (a calculated form, as the solid has never been made), bcc K, grey Sn and orthorhombic S₈.", "Another structure of this formula, one built by analogy with a form of CsKSnS₃, in space group P-1, is level with the crystal, and has nearly the same volume.", "No moments survive from a start with parallel spins.", "The band gap is direct, at Γ. The valence bands are as high at the zone-boundary point k = (0, 0, 0.5), to within 0.01 eV. Here k is in the reciprocal axes of the conventional cell."]}, "run_times": {"relaxation_and_ground_state": ["The learned potential PET-MAD, first guess at the structure, which DFT may not use (12 atoms): 12 s on 4 vCPUs (AMD EPYC).", "r²SCAN+rVV10 single point (12 atoms, 36 k-points, spin-polarised): 18 s on 16 vCPUs (AMD EPYC).", "r²SCAN+rVV10 single point (12 atoms, 18 k-points): 17 s on 4 vCPUs (AMD EPYC).", "r²SCAN+rVV10 relaxation, 3 runs (12 atoms): from 44 s (120 k-points, 2 steps) to 1.7 min (36 k-points, 17 steps) on 16 vCPUs, summing to 3.8 min.", "r²SCAN+rVV10 single point with band energies, 2 runs (12 atoms, 36 k-points): 13 s (bands at 29 k-points) and 14 s (bands at 119 k-points) on 16 vCPUs (AMD EPYC).", "r²SCAN+rVV10+SOC single point with band energies (12 atoms, 18 k-points, bands at 10 k-points): 29 s on 16 vCPUs (AMD EPYC).", "Together these used 82 vCPU-minutes."]}}